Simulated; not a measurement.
{"material": "amorphous Na₂Si₂O₅", "defect": "Sb in place of Si", "method": "These results are calculated by density functional theory, in the hybrid HSE06 unless a key names another functional. The film is modelled by 6 periodic cells, with no surface, which were chosen from 8 for a low energy, a wide gap and few dangling bonds. First the learned potential PET-MAD-S 1.6 quenched them from the melt at about 70 K/ps, with springs to keep hot anions from pairing. r²SCAN then aged each by keeping whichever of over 100 local disturbances lowered it, and r²SCAN+rVV10 relaxed it to zero stress. Plain r²SCAN then relaxed its atoms once more. Each site is a random Si atom of a cell. The film only relaxes about the defect, and isn't melted or annealed with it, so an impurity that was there during growth may be bonded otherwise. Our plane-wave PAW DFT code relaxed each charge at fixed volume and spin, first in r²SCAN (500 eV) from distorted starts and from the neighbouring charges' structures, and then in HSE06 (450 eV) from the best of those, at the k-point (¼, ¼, ¼), with Γ too for the band edges. Spin–orbit coupling and zero-point motion are left out. Charged cells have Kumagai and Oba's correction, and vertical levels that of Gake et al., both in our own code, with the film's dielectric constants from perturbation theory in r²SCAN, at Γ in one to three of its cells.", "known_error": "In our tests, mostly on vacancies, H and main-group guests in oxides and nitrides, a site's thermodynamic level in HSE06 moved by 0.05 eV in VASP at the same structures (root mean square), by 0.2 in a cell four times as large, and by 0.2 with 60% more starts, which moved a mean of six sites by 0.1. Most hardly moved, and a few by 1 eV or more. Those starts moved HSE06's vertical levels by 0.4 eV, and formation energies in both HSE06 and r²SCAN by 0.2, apart from two sites in Si₃N₄. Where we compared them, HSE06's gaps of such cells lay from about 1.5 eV under measured ones (SiO₂ and AlN) to about 1 over (Nb₂O₅), so whether a level near an edge is in a real film's gap isn't settled.", "check_against_measurements": "In HSE06, eleven vertical levels in amorphous oxides were 0.9 eV from measured absorption, photoemission and detrapping energies (root mean square), which misses our bar of 0.6, though an absorption also has the attraction that these leave out. The error in a change was 1.2 eV, against 2.1 for predicting none. HSE06's thermodynamic levels in two silicate glasses failed against redox potentials in melts: under 80% of pairs were in order, and changes were worse than predicting none. A melt compensates each charge and these cells don't, and the errors follow the defect's charge, by about 1 eV for each unit.", "warnings": ["Some of these results are doubtful; see the notes after them."], "definitions": "A level is the Fermi level at which two relaxed charges are equal in energy, whatever barrier lies between them. A vertical level keeps the atoms of its first charge, and has no attraction between electron and hole. Each method's edges are its own highest filled and lowest empty levels of the same cell with nothing added. They can be tail states, and they and the film's own traps can lie on the miscoordinated atoms that a fast quench leaves. U is the level at which a charge gains an electron less that at which it loses one. It is given only at sites where every carrier is on or beside the defect, and the spin on the Sb changes in both steps with no bond between anions made or broken, so its mean needn't be the difference of the mean levels. A carrier counts as spread if under about half of it lies in a sphere of 15 atoms' volume. So small a cell can't hold a shallow, hydrogen-like state. A state with no unpaired electron is spin-restricted. Each method has its own state of each charge, which is the lowest that it found, except that one with a spread carrier has to be 0.7 eV lower to count, and one with a carrier trapped elsewhere 0.5 eV. Charges that weren't tried can be lower, as the film itself can trap further carriers. A bond is any contact within 0.45 Å of the covalent radii's sum that no third atom bridges at over 80°. Formation energies have the Fermi level at the method's own valence edge, and exchange atoms with rhombohedral Sb and Si. They leave out what the glass itself gained, where undoing the defect shows a gain. If the Sb held all the change, its formal valence would be the charge plus 4. An atom's spin or share is that in its Voronoi cell.", "charges_tried": ["+1", "0", "−1"], "site": "3 of 6", "place_angstrom": [9.88, 5.96, 9.43], "bonds_of_the_Si_that_was_there_in_r2scan": "O at 1.58, O at 1.59, O at 1.65, O at 1.66 Å", "the_host_cells_atoms_by_number_of_bonds_in_r2scan": {"Na": {"3": 1, "4": 9, "5": 6, "6": 5, "7": 1, "8": 1, "9": 1}, "O": {"2": 10, "3": 19, "4": 25, "5": 6}, "Si": {"4": 24}}, "structure_before_relaxing_made_from_the_r2scan_host": {"lattice_angstrom": [[11.726, -0.16, 0.045], [-0.163, 11.092, -0.391], [0.045, -0.4, 11.172]], "positions_angstrom": {"Na1": [10.15, 4.83, 6.68], "Na2": [8.24, 0.15, 3.08], "Na3": [-0.82, 2.87, 1.27], "Na4": [-0.97, 7.57, 6.07], "Na5": [9.3, 8.78, 8.56], "Na6": [8.58, 0.41, 10.31], "Na7": [4.86, 5.39, 2.1], "Na8": [0.09, 10.56, 0.36], "Na9": [3.92, 6.71, 7.91], "Na10": [9.65, 7.17, 12.12], "Na11": [5.98, 3.39, 4.16], "Na12": [5.21, 6.43, 5.03], "Na13": [2.58, 1.23, 10.83], "Na14": [5.59, 0.18, 4.48], "Na15": [7.4, 6.93, 7.27], "Na16": [3.8, 1.44, 6.95], "Na17": [7.78, 3.79, 1.48], "Na18": [0.71, 7.32, 8.41], "Na19": [12.5, 6.85, 0.68], "Na20": [11.96, -0.73, 5.98], "Na21": [5.41, 3.31, 10.87], "Na22": [2.1, 4.56, 1.48], "Na23": [8.47, 8.95, 5.21], "Na24": [2.21, 6.66, 4.6], "O25": [7.01, 9.41, 3.66], "O26": [5.62, 5.45, 7.0], "O27": [8.66, 6.6, 5.33], "O28": [2.68, 8.2, 8.91], "O29": [9.41, 6.09, 2.73], "O30": [-0.09, 5.04, 1.77], "O31": [2.33, 4.81, 8.26], "O32": [7.66, 0.63, 6.58], "O33": [2.31, 3.87, 5.8], "O34": [1.32, 10.49, 9.25], "O35": [4.25, 2.28, 4.95], "O36": [1.06, 1.59, 1.37], "O37": [9.23, 2.23, 3.08], "O38": [3.63, 1.3, 1.81], "O39": [6.4, 5.52, 0.56], "O40": [11.42, 8.59, 1.84], "O41": [8.61, 5.99, 10.5], "O42": [9.08, 2.75, 5.77], "O43": [11.89, 0.58, 7.87], "O44": [6.93, 8.44, 1.16], "O45": [0.28, 3.39, 7.26], "O46": [11.39, 2.34, 9.7], "O47": [9.06, 2.06, 8.34], "O48": [10.44, 9.05, 4.36], "O49": [6.94, 6.73, 3.29], "O50": [5.42, -0.73, 6.68], "O51": [6.39, 7.1, 9.88], "O52": [2.86, 9.48, 2.0], "O53": [6.84, 3.04, 7.09], "O54": [2.18, 2.24, 8.64], "O55": [1.68, 11.49, 3.22], "O56": [2.81, 10.18, 7.06], "O57": [7.53, 9.27, 7.27], "O58": [6.76, 4.55, 9.2], "O59": [7.96, 4.38, 4.0], "O60": [6.25, 9.66, 10.38], "O61": [9.5, 6.65, 8.04], "O62": [3.17, 3.64, 10.63], "O63": [11.1, 6.6, 10.21], "O64": [3.5, 10.16, 4.53], "O65": [10.55, 4.31, 4.26], "O66": [5.51, 1.45, 0.01], "O67": [4.56, 3.35, 8.37], "O68": [9.98, 4.37, 9.04], "O69": [4.86, 7.98, 2.77], "O70": [6.45, 0.27, 8.87], "O71": [5.53, 3.2, 1.93], "O72": [3.87, 10.59, 9.39], "O73": [10.42, 10.46, 9.63], "O74": [9.05, 2.94, -0.22], "O75": [0.68, 5.94, 6.52], "O76": [1.26, 9.01, 4.04], "O77": [6.19, 0.64, 2.47], "O78": [4.46, 8.02, 11.42], "O79": [2.25, 3.01, 3.31], "O80": [2.79, 6.78, 1.67], "O81": [11.68, 6.72, 3.8], "O82": [3.93, 7.94, 5.98], "O83": [11.41, 9.1, 7.52], "O84": [3.99, 4.86, 4.08], "Si85": [10.92, 5.45, 3.09], "Si86": [0.56, 2.22, 8.33], "Si87": [9.82, 2.87, 9.6], "Si88": [5.56, -0.18, 10.17], "Si89": [2.17, 1.59, 2.51], "Si90": [5.25, 1.65, 1.7], "Si91": [3.29, 3.5, 4.53], "Si92": [6.84, -0.52, 7.46], "Si93": [3.07, 3.6, 9.07], "Si94": [11.5, 8.36, 3.41], "Si95": [1.38, 4.58, 6.89], "Si96": [5.92, 4.17, 7.85], "Si97": [3.66, 8.09, 1.65], "Si98": [2.34, 10.04, 3.41], "Si99": [9.24, 3.3, 4.21], "Si100": [11.56, 10.34, 8.52], "Si101": [8.27, 6.02, 3.92], "Si102": [8.17, 2.13, 6.98], "Si103": [7.04, 5.65, 10.39], "Si104": [3.87, 9.5, 5.99], "Si105": [2.66, 9.73, 8.66], "Si106": [6.0, 8.19, 11.02], "Si107": [6.48, 8.24, 2.76], "Sb108": [9.88, 5.96, 9.43]}}, "gap_in_hse06_ev": 5.13, "gap_in_r2scan_ev": 4.05, "levels": [{"charges": "+1/0", "above_valence_edge_in_hse06_ev": 2.73, "below_conduction_edge_in_hse06_ev": 2.4, "above_valence_edge_in_r2scan_ev": 1.78}, {"charges": "0/−1", "above_valence_edge_in_hse06_ev": 2.72, "below_conduction_edge_in_hse06_ev": 2.41, "above_valence_edge_in_r2scan_ev": 1.87}, {"charges": "+1/−1", "above_valence_edge_in_hse06_ev": 2.72, "below_conduction_edge_in_hse06_ev": 2.41, "above_valence_edge_in_r2scan_ev": 1.82}], "vertical_levels": [{"from_charge": "+1", "to_charge": "0", "above_valence_edge_in_hse06_ev": 5.07, "below_conduction_edge_in_hse06_ev": 0.06}, {"from_charge": "0", "to_charge": "+1", "above_valence_edge_in_hse06_ev": 0.38, "below_conduction_edge_in_hse06_ev": 4.74}, {"from_charge": "0", "to_charge": "−1", "above_valence_edge_in_hse06_ev": 4.56, "below_conduction_edge_in_hse06_ev": 0.56}, {"from_charge": "−1", "to_charge": "0", "above_valence_edge_in_hse06_ev": 0.47, "below_conduction_edge_in_hse06_ev": 4.66}], "u_by_charge_in_hse06_ev": {"0": -0.01}, "gained_by_the_glass_itself_in_hse06_ev": 0.01, "states_in_hse06": [{"charge": "+1", "unpaired_electrons": 0, "lowest_of_the_charges_tried_at_fermi_levels": "below 2.72 eV", "formation_energy_in_r2scan_ev": 4.69, "correction_included_in_hse06_ev": 0.38, "bonds_of_the_added_Sb": "O at 1.82, O at 1.83, O at 1.89, O at 1.96, O at 2.31 Å", "shortest_new_or_shortened_unbridged_contacts_between_the_films_cations": ["Na2–Na6 at 3.75 Å"], "unpaired_electrons_tried_in_either_method": [0], "starts": {"HSE06": 1, "r²SCAN": 9}, "largest_force_ev_per_angstrom": 0.034, "relaxed_positions_of_atoms_that_moved_over_0.15_angstrom": {"Na1": [9.56, 4.88, 6.41], "Na6": [8.67, 0.22, 10.58], "Na8": [0.09, 10.61, 0.52], "Na9": [3.91, 6.58, 7.72], "Na11": [5.69, 3.39, 4.3], "Na14": [5.72, -0.31, 4.44], "Na15": [7.2, 7.03, 7.27], "Na18": [1.08, 7.38, 8.48], "Na19": [12.57, 6.91, 0.89], "Na20": [12.06, -0.79, 6.1], "Na24": [2.32, 6.77, 4.2], "O25": [7.25, 9.36, 3.58], "O28": [3.04, 8.16, 8.9], "O32": [7.47, 0.57, 6.45], "O33": [1.81, 4.73, 5.53], "O34": [1.4, 10.26, 9.41], "O35": [3.77, 2.77, 5.43], "O37": [9.23, 2.27, 2.91], "O38": [3.6, 1.48, 1.92], "O41": [8.81, 5.88, 10.47], "O42": [8.98, 2.6, 5.62], "O43": [12.04, 0.39, 8.01], "O45": [0.5, 3.06, 7.06], "O47": [9.05, 1.73, 8.17], "O48": [10.5, 9.08, 4.5], "O50": [5.37, -0.87, 6.7], "O51": [6.59, 7.14, 9.86], "O52": [2.94, 9.61, 1.99], "O61": [9.32, 6.79, 7.85], "O63": [11.52, 6.51, 10.19], "O68": [9.71, 4.07, 8.62], "O69": [4.97, 8.21, 2.78], "O73": [10.5, 10.34, 9.74], "O74": [9.03, 2.81, -0.39], "O75": [0.0, 5.68, 7.34], "O77": [6.11, 0.73, 2.64], "O79": [2.06, 3.11, 3.41], "O80": [2.89, 6.93, 1.74], "O82": [3.76, 7.91, 5.88], "O83": [11.49, 8.93, 7.66], "O84": [3.82, 5.0, 3.94], "Si86": [0.66, 2.07, 8.32], "Si87": [9.75, 2.62, 9.38], "Si91": [2.94, 3.85, 4.62], "Si95": [1.12, 4.57, 6.98], "Si97": [3.76, 8.23, 1.66], "Si100": [11.66, 10.16, 8.65], "Si102": [8.11, 2.01, 6.87], "Si103": [7.19, 5.65, 10.33], "Si105": [2.8, 9.68, 8.75], "Sb108": [10.22, 5.82, 9.12]}}, {"charge": "0", "unpaired_electrons": 1, "carriers": "on or beside the defect", "formation_energy_in_r2scan_ev": 6.47, "bonds_of_the_added_Sb": "O at 1.87, O at 1.94, O at 1.97, O at 2.03 Å", "atoms_with_most_spin": [{"atom": "Sb108", "spin": 0.37}, {"atom": "O63", "spin": 0.33, "from_the_added_atom_angstrom": 1.9, "bonds": "Sb at 1.94, Na at 2.27, Na at 2.34, Na at 2.42 Å"}, {"atom": "O68", "spin": 0.16, "from_the_added_atom_angstrom": 2.0, "bonds": "Si at 1.61, Sb at 2.03, Na at 2.27 Å"}], "unpaired_electrons_tried_in_either_method": [1], "starts": {"HSE06": 2, "r²SCAN": 19}, "largest_force_ev_per_angstrom": 0.021, "relaxed_positions_of_atoms_that_moved_over_0.15_angstrom": {"Na1": [9.77, 4.92, 6.53], "Na5": [9.39, 8.73, 8.71], "Na6": [8.58, 0.23, 10.22], "Na9": [3.85, 6.61, 7.76], "Na10": [9.55, 7.3, 12.19], "Na11": [5.81, 3.36, 4.23], "Na14": [5.77, -0.16, 4.51], "Na18": [0.84, 7.48, 8.46], "Na19": [12.5, 7.03, 0.79], "Na24": [2.35, 6.7, 4.25], "O25": [7.19, 9.38, 3.6], "O28": [2.86, 8.16, 8.9], "O31": [2.35, 4.75, 8.09], "O32": [7.43, 0.59, 6.44], "O33": [1.98, 4.6, 5.45], "O35": [3.9, 2.61, 5.27], "O37": [9.21, 2.27, 2.94], "O41": [8.71, 5.76, 10.68], "O42": [9.0, 2.62, 5.64], "O45": [0.47, 3.18, 7.01], "O46": [11.34, 2.41, 9.49], "O47": [9.02, 1.66, 8.17], "O48": [10.49, 9.03, 4.51], "O50": [5.46, -1.02, 6.69], "O51": [6.59, 7.12, 9.89], "O57": [7.65, 9.35, 7.36], "O63": [11.1, 7.26, 10.33], "O68": [9.52, 4.06, 8.61], "O69": [4.94, 8.12, 2.77], "O74": [9.02, 2.76, -0.4], "O75": [0.22, 5.85, 7.01], "O82": [3.75, 7.87, 5.86], "O84": [3.99, 4.94, 3.96], "Si87": [9.7, 2.65, 9.36], "Si91": [3.1, 3.76, 4.53], "Si95": [1.21, 4.65, 6.86], "Si102": [8.11, 2.02, 6.87], "Sb108": [10.23, 5.77, 9.43]}}, {"charge": "−1", "unpaired_electrons": 0, "carriers": "on or beside the defect", "lowest_of_the_charges_tried_at_fermi_levels": "above 2.72 eV", "formation_energy_in_r2scan_ev": 8.33, "correction_included_in_hse06_ev": 0.13, "bonds_of_the_added_Sb": "O at 1.90, O at 1.92, O at 2.01 Å", "unpaired_electrons_tried_in_either_method": [0, 2], "starts": {"HSE06": 2, "r²SCAN": 30}, "largest_force_ev_per_angstrom": 0.036, "relaxed_positions_of_atoms_that_moved_over_0.15_angstrom": {"Na1": [9.79, 4.91, 6.53], "Na3": [-0.87, 2.93, 1.03], "Na4": [-1.06, 7.55, 6.2], "Na5": [9.44, 8.59, 8.79], "Na6": [8.57, 0.1, 10.22], "Na9": [3.83, 6.58, 7.72], "Na11": [5.88, 3.32, 4.3], "Na14": [5.83, -0.08, 4.56], "Na16": [4.13, 1.41, 7.08], "Na17": [7.8, 3.75, 1.28], "Na19": [12.5, 7.04, 0.77], "Na20": [12.05, -0.82, 6.07], "Na24": [2.38, 6.69, 4.28], "O25": [7.21, 9.4, 3.6], "O28": [2.81, 8.12, 8.88], "O31": [2.29, 4.75, 8.11], "O32": [7.42, 0.66, 6.44], "O33": [2.05, 4.58, 5.45], "O35": [3.93, 2.55, 5.26], "O37": [9.2, 2.34, 2.86], "O39": [6.22, 5.58, 0.49], "O41": [8.64, 5.68, 10.76], "O42": [8.95, 2.55, 5.56], "O43": [12.01, 0.45, 7.88], "O45": [0.5, 3.15, 6.94], "O46": [11.23, 2.41, 9.35], "O47": [9.0, 1.17, 8.22], "O48": [10.52, 8.99, 4.52], "O50": [5.5, -1.01, 6.68], "O51": [6.61, 7.14, 9.87], "O53": [6.73, 2.93, 7.1], "O57": [7.66, 9.37, 7.39], "O61": [9.37, 6.5, 8.12], "O62": [3.08, 3.75, 10.6], "O63": [11.05, 7.13, 10.33], "O68": [9.06, 3.42, 7.97], "O69": [4.96, 8.13, 2.76], "O70": [6.29, 0.27, 8.81], "O74": [8.94, 2.77, -0.53], "O75": [0.24, 5.84, 6.91], "O82": [3.8, 7.88, 5.85], "Si86": [0.59, 2.15, 8.19], "Si87": [9.57, 2.43, 9.17], "Si91": [3.14, 3.72, 4.54], "Si95": [1.22, 4.63, 6.82], "Sb108": [10.23, 5.58, 9.54]}}], "notes_on_the_results": {"warnings": ["HSE06 often shares a hole between two O in silica, as at five of our six sites of Al there, where spin resonance finds it on one."]}}